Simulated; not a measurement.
{"formula": "Y4Ir2Ag", "space_group": "R-3m", "property": "optical response and colour of a metal", "method": {"name": "r²SCAN", "program": "dft", "known_error": "In our tests on 21 metals, its reflectance near 633 nm missed the measured one by 4 percentage points in the median, but by 19 to 28 in copper, TiN and AuAl₂, and in an earlier test by 38 in VN."}, "notes": ["The spectrum is that of independent particles, without local fields or spin–orbit coupling. The free electrons' damping isn't calculated, but taken as 0.1 eV. The transitions between bands are smeared by 0.1 eV, and their lifetimes, which would smooth peaks and dips, are left out.", "A reflectance is a flat surface's at normal incidence, and the colour is that of its mirror reflection in daylight. They and ε are means over polarisations. The film is free-standing and has that mean ε, and the sunlight is AM1.5G. The sphere is far smaller than the wavelength, and a value for a range is a mean over photon energy.", "The lowest plasmon is taken as the first energy at which ε₁ rises through zero with an ε₂ under 2, or under 5 if that zero is sharp. The strongest peak of energy loss can lie far higher. Over 8 eV ε₁ often grazes zero, so the plasmon can be many eV wide, and another zero could have counted. Its energy hasn't been tested against measurement."], "structure": {"cell": {"a": 4.894, "c": 23.662}, "sites": [["Y", "6c", 0, 0, 0.1286], ["Y", "6c", 0, 0, 0.3793], ["Ir", "6c", 0, 0, 0.2508], ["Ag", "3a", 0, 0, 0]], "relaxed_in": "r²SCAN", "starting_structure": "a calculated one from the Alexandria database"}, "values": {"unscreened_plasma_energy_of_free_electrons_eV": 4.23, "least_unscreened_plasma_energy_over_polarisations_eV": 4.06, "polarisation_of_plasmon_and_onset": "none, as they are those of the mean ε", "lowest_plasmon_eV": 11.65, "interband_onset_eV": null, "reflectance_percent": {"450 nm": 41, "550 nm": 43, "633 nm": 54, "650 nm": 54}, "permittivity_at_633_nm": {"ε1": -3.0, "ε2": 15}, "interband_ε2": {"0.5 eV": 37, "0.75 eV": 23, "1 eV": 16, "1.25 eV": 19, "1.5 eV": 17, "2 eV": 14, "3 eV": 9.6, "5 eV": 10}, "plasmonic_quality_−ε1/ε2_at_633_nm": 0.2, "colour_CIELAB": {"L*": 73, "a*": 7, "b*": 5, "C*": 9}, "sunlight_absorbed_by_an_opaque_piece_percent": 48, "daylight_through_a_10_nm_film_percent": 38, "width_of_hyperbolic_range_eV": 0.0, "absorption_of_a_small_sphere_in_water_um2_per_um3": {"400 to 700 nm": 21, "700 to 1350 nm": 7.6}, "mean_interband_ε2_from_800_to_2500_nm": 21}, "ground_state": {"method": "r²SCAN", "program": "dft", "energy_above_hull_meV_per_atom": 18, "magnetic_order": "none"}, "notes_on_the_results": {"notes": ["The free electrons' plasma energy is 4.23 eV (4.3 across c and 4.1 along c). The mean ε₁ first rises through zero at 1.54 eV, but with an ε₂ of 18 that is too damped to count as a plasmon. The lowest zero that is sharp, or has little loss, is the plasmon at 11.65 eV.", "Up to 8 eV, the mean ε₂ of the transitions between bands has a local peak of 11 at 5.1 eV. It is already over 1 at 0.3 eV, the lowest energy that is looked at, so no onset is given. A clear window, in which it stays under 1 just above the plasmon, is looked for only where the plasmon lies under 5 eV.", "At 633 nm, depending on the polarisation, it reflects 52% across c and 57% along c, a contrast of 5 points.", "The absorption of a small sphere of it in water has no strong, clear peak between 0.5 and 5 eV, but rises to 42 μm² per μm³ by 5 eV. The sphere's plasmon needs ε₁ near −3.5 and a small ε₂.", "From 1.17 eV to 1.63 eV, ε₁ is negative for one polarisation and positive for another, and that is the widest of several such stretches. But to count as hyperbolic it has to be larger in size than ε₂ in both, and no such range is 0.05 eV wide. Within that stretch it comes nearest at 1.28 eV, where ε is 2.0 + 18i across c and −6.0 + 23i along c."]}, "run_times": {"this_property": ["r²SCAN single point with independent-particle optics (7 atoms, 392 k-points, 128 bands, k·p interpolation between the k-points): 73 s on 4 vCPUs (AMD EPYC)."]}}